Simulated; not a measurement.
{"formula": "CaMg2Au2Zn2", "space_group": "R-3m", "property": "plasma frequency and Fermi velocity", "method": {"name": "r²SCAN", "program": "The DFT code and BoltzTraP2 26.3.1", "known_error": "In our tests on 28 metals, its plasma frequencies missed the measured ones by 13% in the median and were mostly too high, most of all in the magnets Fe and FeSn, at 1.7 and 2.6 times the measured."}, "notes": ["BoltzTraP2 interpolated the bands from 1248 irreducible k-points. The sums over the Fermi surface are at 300 K, without spin–orbit coupling. The plasma frequency is Drude's, unscreened. All electrons are taken to have one mean free path λ, which isn't calculated. Correlations that make electrons heavier are left out."], "values": {"plasma_frequency_eV": 6.15, "rms_fermi_velocity_1e5_m_per_s": 8.41, "resistivity_times_mean_free_path_1e-16_ohm_m2": 11.8, "lowest_plasma_frequency_eV": 4.66, "highest_plasma_frequency_eV": 6.78, "resistivity_times_mean_free_path_along_best_axis_1e-16_ohm_m2": 10.0, "resistivity_times_mean_free_path_along_worst_axis_1e-16_ohm_m2": 18.0}, "structure": {"cell": {"a": 4.488, "c": 24.463}, "sites": [["Ca", "3a", 0, 0, 0], ["Mg", "6c", 0, 0, 0.1329], ["Au", "6c", 0, 0, 0.2465], ["Zn", "6c", 0, 0, 0.4135]], "relaxed_in": "r²SCAN", "starting_structure": "a calculated one from the Alexandria database"}, "ground_state": {"method": "r²SCAN", "program": "dft", "energy_above_hull_meV_per_atom": 28, "magnetic_order": "none"}, "notes_on_the_results": {"notes": ["The plasma frequency is 6.78 eV in the ab plane and 4.66 along c, with a root mean square of 6.15. On their own k-mesh, these sums have 0.42 states per eV and atom at the Fermi level.", "The resistivity times λ is 10.0 × 10⁻¹⁶ Ω m² in the ab plane and 18.0 along c, with a harmonic mean of 11.8."]}, "run_times": {"this_property": ["r²SCAN single point with band energies, 2 runs (7 atoms, 392 k-points): 13 s (bands at 66 k-points) and 20 s (bands at 169 k-points) on 4 vCPUs (AMD EPYC).", "r²SCAN single point with band energies, 5 runs (7 atoms, 392 k-points): from 9 s (bands at 438 k-points) to 18 s (bands at 1,248 k-points) on 16 vCPUs (AMD EPYC), summing to 65 s.", "BoltzTraP2, band interpolation and Boltzmann transport, 4 runs (7 atoms, 5 bands): from 17 s (66 irreducible k-points) to 25 s (1,248 irreducible k-points) on 4 vCPUs (AMD EPYC), summing to 80 s.", "Together these used 25 vCPU-minutes."]}}